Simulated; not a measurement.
{"formula": "Ti8Al4CO3", "space_group": "P-3m1", "property": "surface energy and work function", "of": {"face": "(1 0 -1 0)", "termination": "2 Al (out of Ti4Al2), with 4 Ti (out of Ti4Al2) at 0.85 Å and CO3 at 1.70 Å beneath it as cut"}, "method": {"name": "r²SCAN on a slab", "program": "dft", "known_error": "In our r²SCAN tests, work functions were 0.2 eV too low on average and up to 0.7 (37 faces of 16 crystals), and five elements' mean surface energies within 21% of measurement; compounds' are untested."}, "notes": ["The surface stress is rough: in our test on one face of a metal, it went from 0.8 to 1.9 N/m with the mesh and the thickness.", "The cut isn't flat, but goes round some atoms.", "The cut breaks 29.3 Ti–Ti (2.91 to 3.09 Å), 9.8 Al–Al (2.95 Å), 9.8 Ti–Al (2.77 to 2.87 Å), 7.3 Ti–O (2.13 to 2.14 Å) and 2.4 Ti–C (2.07 Å) bonds per nm², for the two new faces together.", "The slab is bare and stoichiometric. A learned potential (PET-OMat) chose its cut and starting positions, from which r²SCAN relaxed it. A reconstruction may have been missed, and no other thickness was tried."], "structure": {"cell": {"a": 2.949, "c": 27.817}, "sites": [["Ti", "2d", "1/3", "2/3", 0.0424], ["Ti", "2d", "1/3", "2/3", 0.2039], ["Ti", "2d", "1/3", "2/3", 0.5464], ["Ti", "2d", "1/3", "2/3", 0.7039], ["Al", "2d", "1/3", "2/3", 0.3749], ["Al", "2d", "1/3", "2/3", 0.8747], ["C", "1a", 0, 0, 0], ["O", "1b", 0, 0, 0.5], ["O", "2c", 0, 0, 0.2499]], "relaxed_in": "r²SCAN", "starting_structure": "a calculated one, made by putting other elements into a structure from the Materials Project or the Crystallography Open Database and relaxing it with the learned potential PET-OMat", "slab": {"atoms": 64, "thickness_A": 10.2, "surface_cell": {"a": 2.95, "b": 27.82, "gamma": 90.0}}}, "values": {"surface_energy_J_per_m2": 1.66, "work_function_eV": 3.73, "tensile_surface_stress_averaged_over_directions_N_per_m": 1.4, "outer_atoms_move_out_from_slab_middle_A": {"Al": {"least": -0.37, "greatest": -0.2}}}, "ground_state": {"method": "r²SCAN", "program": "dft", "energy_above_hull_meV_per_atom": 73, "magnetic_order": "none"}, "run_times": {"this_property": ["The learned potential PET-OMat, first guess at the structure, which DFT may not use (16 atoms): 14 s on 4 vCPUs (Intel Xeon).", "The learned potential PET-OMat, screening and relaxations of candidate slabs, 3 runs (at most 112 atoms): from 44 s (1 face) to 4.1 min (16 faces) on 16 vCPUs (AMD EPYC), summing to 5.7 min.", "r²SCAN relaxation in a fixed cell, 4 runs (cell with vacuum, 5 steps): from 23 s (16 atoms, 169 k-points) to 2.7 min (80 atoms, 26 k-points) on 16 vCPUs, summing to 4.5 min.", "r²SCAN single point, 8 runs: from 10 s (16 atoms, 1,083 k-points) to 5.1 min (80 atoms, 38 k-points, cell with vacuum) on 16 vCPUs, summing to 13 min.", "Together these used 6.3 vCPU-hours.", "These runs were for 4 cuts of its faces together."]}}